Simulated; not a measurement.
{"formula": "Y2Ag3ScS6", "space_group": "C2/m", "property": "elastic stiffness", "method": {"name": "r²SCAN, from the stresses under small strains with the atoms relaxed, at 0 K", "program": "dft", "known_error": "In our tests of r²SCAN on semiconductors and insulators without moments, the bulk modulus was typically 6% from the measured one (167 crystals), and the shear modulus 4%, mostly too high (57)."}, "notes": ["The remaining notes are on the crystal's structure and ground state.", "r²SCAN puts Cu's and Ag's filled d levels too high, so such a compound's gap is typically 0.6 to 1.1 eV too narrow, and can close."], "caution": "Some of these results are doubtful; see the notes after them.", "structure": {"cell": {"a": 15.655, "b": 3.93, "c": 8.898, "beta": 104.52}, "sites": [["Ag", "2a", 0, 0, 0], ["Ag", "4i", 0.332, 0, 0.706], ["Y", "4i", 0.3379, 0, 0.1757], ["Sc", "2c", 0, 0, 0.5], ["S", "4i", 0.1584, 0, 0.0422], ["S", "4i", 0.1689, 0, 0.6191], ["S", "4i", 0.4871, 0, 0.6903]], "relaxed_in": "r²SCAN", "starting_structure": "a calculated one from the Alexandria database"}, "values": {"bulk_modulus_GPa": null, "shear_modulus_GPa": null, "young_modulus_GPa": null, "poisson_ratio": null, "elastically_stable": null, "elastic_constants_GPa": null, "density_g_per_cm3": 4.63}, "ground_state": {"method": "r²SCAN", "program": "dft", "energy_above_hull_meV_per_atom": 38, "magnetic_order": "none"}, "notes_on_the_results": {"notes": ["A strain of about 1% moves atoms by up to 0.99 Å, and that cell ends about 2 meV per atom below the relaxed crystal. So the crystal is unstable, or only a small barrier keeps it from a lower structure, and there are no reliable elastic constants. Atoms of the site Ag2, counting that element's sites in the structure's order, move furthest, one of them roughly along b, under the strain ε₂ = −1%, ε₄ = +1.5%, ε₆ = +0.1% (x along a and y in the plane of a and b).", "A linear fit to the stresses all the same gives, in GPa, C₁₁ = 162, C₁₂ = 34.8, C₁₃ = 55.1, C₂₂ = 90.1, C₂₃ = 27.1, C₃₃ = 53.6, C₄₄ = 30.9, C₅₅ = 24.5, C₆₆ = 9.8, C₁₅ = 11.2, C₂₅ = 3.1, C₃₅ = 20.8, C₄₆ = 13.0 (atoms relaxed under strains of about 1%, x along a and y in the plane of a and b). Hill's mean of those gives a bulk modulus of 46.7 GPa and a shear modulus of 17.8 GPa. These numbers may be far off, and don't count as results.", "That fit includes the lower structure's stress, so its numbers aren't this crystal's.", "The remaining notes are on the crystal's structure and ground state.", "The crystal's relaxation moved far from the starting structure."]}, "run_times": {"this_property": ["r²SCAN relaxation in a fixed cell for the elastic constants, 8 runs (12 atoms, 80 k-points): from 12 s (5 steps) to 54 s (13 steps) on 16 vCPUs (AMD EPYC), summing to 3.4 min."]}}